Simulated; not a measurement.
{"formula": "MgNbOsAl", "space_group": "F-43m", "property": "refractive index and optical absorption", "method": {"name": "r²SCAN by independent particles, moved to HSE06's gap, without excitons, local fields, phonons or spin–orbit coupling", "program": "dft", "known_error": "In our tests on 54 crystals with direct gaps over 1.2 eV, it missed the refractive index measured below the gap by 3% on average, while Abbe numbers were about a quarter too high, and absorption near the edge was often only half the measured."}, "notes": ["If p, d or f levels of Os form a band edge, spin–orbit coupling mixes them, which can brighten a weak or forbidden transition, though not one that parity forbids.", "The onsets share the error of HSE06's gap. In our tests on 13 compounds of Ru, Rh or Os without moments, to which it gave under 2.3 eV, HSE06's gap was always wider than the measured one, by 0.35 eV on average.", "The remaining notes are on the crystal's structure and ground state.", "In an intermetallic compound, boride, carbide or silicide of a transition metal, the gap in r²SCAN can be too wide as well as too narrow."], "caution": "Some of these results are doubtful; see the notes after them.", "values": {"refractive_index_at_long_wavelengths": 4.82, "electronic_permittivity": 23.2, "refractive_index_at_589_nm": 6.35, "abbe_number": null, "onset_of_direct_absorption_at_1_per_μm_eV": 1.62, "onset_above_band_gap_eV": 0.84, "onset_of_direct_absorption_at_10_per_μm_eV": 1.66, "direct_absorption_at_589_nm_per_μm": 79, "efficiency_of_an_ideal_solar_cell_0.5_μm_thick_by_direct_absorption_percent": 11.0}, "structure": {"cell": {"a": 6.285}, "sites": [["Mg", "4a", 0, 0, 0], ["Nb", "4c", 0.25, 0.25, 0.25], ["Os", "4b", 0.5, 0.5, 0.5], ["Al", "4d", 0.75, 0.75, 0.75]], "relaxed_in": "r²SCAN", "starting_structure": "a calculated one from the Open Quantum Materials Database"}, "ground_state": {"method": "r²SCAN", "program": "dft", "energy_above_hull_meV_per_atom": 6, "magnetic_order": "none"}, "notes_on_the_results": {"notes": ["Every transition is moved up by 0.28 eV, which makes the least direct gap 1.52 eV, as in HSE06. The band gap in HSE06 is 0.78 eV, and without phonons nothing is absorbed between the two.", "The transition across r²SCAN's least direct gap, at L, is weak: its Kane energy 2|p|²/m is 0.04 eV, as a mean over polarisations. That is summed over the 2 transitions within about 0.03 eV of the lowest. The first transition at that point whose mean Kane energy is 1 eV or more lies 0.61 eV higher.", "Up to 9 eV, the mean ε₂, smoothed by 0.1 eV, has peaks of 44 at 2.1 eV and 12 at 6.6 eV.", "Light of 589 nm lies above the direct gap, so the index there is the real part of a complex one, which we haven't tested and which can change fast with the wavelength. The index doesn't rise from 656 nm to 486, where it is 7.33 and 4.14, so it has no Abbe number.", "Sunlight (AM1.5G) offers 56.0 mA/cm² above the band gap of 0.78 eV, of which a film 500 nm thick on a mirror, with no reflection at its front, absorbs 25.2 by direct transitions. With only the radiative loss of a perfect absorber with that gap, a film's efficiency would be 11.0%. With so indirect a gap a real film also absorbs with a phonon's help, as silicon does, and could be far more efficient.", "Spin–orbit coupling, which is left out, narrows the least direct gap by 0.06 eV, and may move the onsets by as much."]}, "run_times": {"this_property": ["HSE06 single point with band energies (4 atoms, 6×6×6 k-mesh, bands at 3 k-points): 9 s on 16 vCPUs (AMD EPYC).", "r²SCAN single point with independent-particle optics (4 atoms, 8×8×8 k-mesh, 45 bands, k·p interpolation between the k-points): 20 s on 4 vCPUs (Intel Xeon).", "r²SCAN single point with independent-particle optics (4 atoms, 8×8×8 k-mesh, 1 k-point for the optics, 17 empty bands): 9 s on 4 vCPUs (Intel Xeon).", "Together these used 4.3 vCPU-minutes."]}}